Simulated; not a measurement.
{"formula": "Mg5Ni2Ga12", "space_group": "Cmmm", "property": "plasma frequency and Fermi velocity", "method": {"name": "r²SCAN", "program": "The DFT code and BoltzTraP2 26.3.1", "known_error": "In our tests on 28 metals, its plasma frequencies missed the measured ones by 13% in the median and were mostly too high, most of all in the magnets Fe and FeSn, at 1.7 and 2.6 times the measured."}, "notes": ["BoltzTraP2 interpolated the bands from 806 irreducible k-points. The sums over the Fermi surface are at 300 K, without spin–orbit coupling. The plasma frequency is Drude's, unscreened. All electrons are taken to have one mean free path λ, which isn't calculated. Correlations that make electrons heavier are left out."], "structure": {"cell": {"a": 8.428, "b": 12.475, "c": 6.053}, "sites": [["Mg", "2a", 0, 0, 0], ["Mg", "4i", 0, 0.2661, 0], ["Mg", "4j", 0, 0.3214, 0.5], ["Ni", "4h", 0.2697, 0, 0.5], ["Ga", "4j", 0, 0.101, 0.5], ["Ga", "4l", 0, 0.5, 0.2132], ["Ga", "16r", 0.2335, 0.1421, 0.221]], "relaxed_in": "r²SCAN", "starting_structure": "a calculated one from the Alexandria database"}, "values": {"plasma_frequency_eV": 4.25, "rms_fermi_velocity_1e5_m_per_s": 6.09, "resistivity_times_mean_free_path_1e-16_ohm_m2": 17.6, "lowest_plasma_frequency_eV": 4.07, "highest_plasma_frequency_eV": 4.53, "resistivity_times_mean_free_path_along_best_axis_1e-16_ohm_m2": 16.1, "resistivity_times_mean_free_path_along_worst_axis_1e-16_ohm_m2": 18.9}, "ground_state": {"method": "r²SCAN", "program": "dft", "energy_above_hull_meV_per_atom": 62, "magnetic_order": "none"}, "notes_on_the_results": {"notes": ["The plasma frequency is 4.53 eV along a, 4.13 along b and 4.07 along c, with a root mean square of 4.25. On their own k-mesh, these sums have 0.31 states per eV and atom at the Fermi level.", "The resistivity times λ is 16.1 × 10⁻¹⁶ Ω m² along a, 18.1 along b and 18.9 along c, with a harmonic mean of 17.6.", "The remaining notes are on the crystal's structure and ground state.", "The crystal's relaxation began in space group C2/m with 19 atoms in the primitive cell, and ended within 0.03 Å of the higher symmetry of space group Cmmm."]}, "run_times": {"this_property": ["r²SCAN single point with band energies, 7 runs (19 atoms, 160 k-points): from 20 s (bands at 48 k-points) to 1.9 min (bands at 806 k-points) on 16 vCPUs (Intel Xeon), summing to 6.3 min.", "BoltzTraP2, band interpolation and Boltzmann transport, 4 runs (19 atoms): from 7 s (8 bands, 48 irreducible k-points) to 14 s (9 bands, 806 irreducible k-points) on 4 vCPUs (AMD EPYC), summing to 38 s.", "Together these used 1.7 vCPU-hours."]}}